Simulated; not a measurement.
{"formula": "C12H13NO5", "space_group": "P-1", "property": "spin–orbit splittings at the band edges", "method": {"name": "r²SCAN with spin–orbit coupling", "program": "dft", "known_error": "In our tests on 11 semiconductors with no atom heavier than tellurium, r²SCAN's split-off energies were typically 5% under the measured ones (in Carrier and Wei, arXiv:cond-mat/0403409), while its gaps are usually too narrow, and its spin splittings have had only one test against measurement (Sakano et al., arXiv:1205.3005)."}, "notes": ["The bands, and so the gap, were made self-consistent with spin–orbit coupling, with no atom moved.", "The crystal has an inversion, which with time reversal keeps every level twofold, so no band's spins are split.", "Coordinates of k are in the reciprocal axes of the conventional cell.", "The remaining notes are on the crystal's structure and ground state.", "In a crystal of molecules, the gap in r²SCAN+rVV10 was typically 35 to 45% narrower than by G₀W₀ in our tests."], "values": {"r²SCAN_gap_without_the_coupling_eV": 2.9, "r²SCAN_gap_with_the_coupling_eV": 2.9, "valence_top_at": "Γ", "conduction_bottom_at": "near k = (0.5, −0.25, 0.25)", "valence_spin_splitting_meV": 0, "valence_spin_splitting_coefficient_α_eV_Å": 0, "conduction_spin_splitting_meV": 0, "conduction_spin_splitting_coefficient_α_eV_Å": 0}, "structure": {"cell": {"a": 8.214, "b": 8.511, "c": 8.745, "alpha": 67.7, "beta": 78.88, "gamma": 82.22}, "sites": [["C", "2i", 0.0069, 0.272, 0.1215], ["C", "2i", 0.0195, 0.3043, 0.3837], ["C", "2i", 0.0419, 0.6425, 0.7661], ["C", "2i", 0.1182, 0.1295, 0.1557], ["C", "2i", 0.1325, 0.1615, 0.4209], ["C", "2i", 0.1774, 0.0789, 0.306], ["C", "2i", 0.2098, 0.1081, 0.7092], ["C", "2i", 0.2197, 0.0652, 0.5589], ["C", "2i", 0.269, 0.6438, 0.1993], ["C", "2i", 0.3085, 0.9334, 0.5187], ["C", "2i", 0.4154, 0.7843, 0.6077], ["C", "2i", 0.4319, 0.3128, 0.8874], ["H", "2i", 0.0178, 0.6293, 0.5302], ["H", "2i", 0.0422, 0.6829, 0.9951], ["H", "2i", 0.1291, 0.5319, 0.797], ["H", "2i", 0.1564, 0.064, 0.0686], ["H", "2i", 0.1722, 0.6077, 0.3075], ["H", "2i", 0.242, 0.7745, 0.1184], ["H", "2i", 0.2753, 0.5588, 0.1311], ["H", "2i", 0.3187, 0.3172, 0.8383], ["H", "2i", 0.3577, 0.9048, 0.7978], ["H", "2i", 0.4173, 0.3947, 0.9597], ["H", "2i", 0.4261, 0.6945, 0.3337], ["H", "2i", 0.46, 0.5025, 0.3294], ["H", "2i", 0.4632, 0.1824, 0.9663], ["O", "2i", 0.1252, 0.2333, 0.7229], ["O", "2i", 0.2849, 0.9409, 0.3656], ["O", "2i", 0.2957, 0.0077, 0.8273], ["O", "2i", 0.4397, 0.7659, 0.7519], ["O", "2i", 0.4737, 0.6834, 0.5335], ["N", "2i", 0.4312, 0.6293, 0.254]], "relaxed_in": "r²SCAN+rVV10", "starting_structure": "a measured one from the Crystallography Open Database"}, "ground_state": {"method": "r²SCAN+rVV10", "program": "dft", "energy_above_hull_meV_per_atom": 178, "magnetic_order": "none"}, "notes_on_the_results": {"notes": ["Without the coupling, neither edge is a threefold level that lies clear of the other bands, so no split-off energy is given."]}, "run_times": {"this_property": ["r²SCAN single point, 2 runs (62 atoms): 12 s (3×3×3 k-mesh) and 16 s (80 k-points) on 16 vCPUs.", "r²SCAN single point with band energies, 3 runs (62 atoms, 3×3×3 k-mesh): from 14 s (bands at 15 k-points) to 30 s (bands at 93 k-points) on 16 vCPUs (Intel Xeon), summing to 65 s.", "r²SCAN+SOC single point with band energies (62 atoms, 3×3×3 k-mesh, with a search for the band edges over many further k-points): 32 s on 16 vCPUs (Intel Xeon).", "Together these used 33 vCPU-minutes."]}}